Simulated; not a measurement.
{"title": "Si₂Cl₆(g) → Si₂Cl₅* + Cl*, at the two atoms of one dimer (bare Ge and bare Ge) on otherwise H-covered Ge(001)-2×1", "sort": "dissociative adsorption", "process": "epitaxy on Ge from the vapour, or its doping, pretreatment or contamination", "equation": "Si₂Cl₆(g) → Si₂Cl₅* + Cl*", "surface": "H-covered Ge(001)-2×1: rows of dimers, eight to a cell. Each dangling bond bears H, except at the reacting site. The site is the two atoms of one dimer (Ge and Ge), which are bare. What it costs to uncover a site isn't counted. In the equation, * marks a group on the surface.", "molecules": ["hexachlorodisilane"], "series": [{"series": "dissociative adsorption, as the reaction changes (crystal: Ge; face: (001)-2×1; cover of the other sites: H; at the two atoms of one dimer (bare Ge and bare Ge))", "what_changes": "the reaction", "here": "Si₂Cl₆(g) → Si₂Cl₅* + Cl*"}, {"series": "dissociative adsorption, as the crystal changes (reaction: Si₂Cl₆(g) → Si₂Cl₅* + Cl*; face: (001)-2×1; cover of the other sites: H; site: the two atoms of one dimer)", "what_changes": "the crystal", "here": "Ge, at the two atoms of one dimer (bare Ge and bare Ge)"}, {"series": "dissociative adsorption, as the face changes (reaction: Si₂Cl₆(g) → Si₂Cl₅* + Cl*; crystal: Ge; cover of the other sites: H)", "what_changes": "the face", "here": "(001)-2×1, at the two atoms of one dimer (bare Ge and bare Ge)"}], "method": {"slab": "The slab has 7 atomic layers, and was built at the bulk's r²SCAN+rVV10 lattice constants. Its lowest two layers are held, as is the underside's ending of H. The top's reconstruction and cover were chosen, and weren't tested against others. For this record DFT relaxed all but the 64 held atoms of the slab's 158 (Ge₁₁₂H₄₆), in a periodic cell of 16.00 by 16.00 Å at 90° (2.56 nm²) that is 30 Å high.", "dft": "Plane-wave PAW DFT in our DFT code, with a cutoff of 510 eV (around which the plane waves fade out), the single k-point (0.25, 0.25), Gaussian smearing of 0.02 eV and a dipole correction. Each gas is one molecule in a box, at the same cutoff. Structures were converged on r²SCAN+rVV10's own forces, to 0.03 eV/Å unless a doubt says otherwise, by our optimiser, in which a learned potential only chooses the next point. Each energy is then a single point with a search for lower electronic states, magnetic ones included. The values in HSE06-D3(BJ), rev-vdW-DF2 and RPBE are such single points on r²SCAN+rVV10's structures, and not those methods' own minima or saddles. RPBE has no dispersion term, so can put a state that dispersion binds, as it does a large adsorbed molecule, far too high.", "search": "Paths were searched with the potential PET-MAD (PET-MAD-S 1.6, learned from r²SCAN without spin), with D3(BJ) added. From 2 choices of reacting atoms it relaxed 112 poses with the bonds half made, tried to climb from 17 of them to saddles, and drove the bonds from 10 other starts, and found 6 paths, repeats included. 5 of the lowest paths were then tried in DFT. The record gives one that runs downhill from the gas if there is one, and otherwise the lowest, preferring those without side reactions. Each saddle has a negative curvature in DFT, and was followed down on both sides. A lower path, or another reaction altogether, may exist. Any barrier between the gas and the path's start wasn't searched for in DFT.", "clusters": "A value “on a cluster” is the slab's in HSE06-D3(BJ), plus the named method's less HSE06-D3(BJ)'s on H12Cl6Ge9Si2, which is cut from each structure around the reacting atoms, with H on its 12 cut bonds. A gas is its own cluster. Those runs are our DFT code's, all-electron and scalar-relativistic, with the functionals in x2c-TZVPPall with added diffuse functions, and with no counterpoise correction. Whatever the cluster leaves out, such as most of a molecule's binding by dispersion, stays the hybrid's. As a test of the cut, the change from r²SCAN+rVV10 to HSE06-D3(BJ) in the barrier differs by 0.03 eV between cluster and slab, or 12% of that value.", "zero_point_terms": "They are harmonic, from the vibrations of 14 atoms at and around the reacting bonds, with all the others held. Each is for r²SCAN+rVV10's own states, and needn't suit a method whose value is between others.", "warnings": "The optimiser's points go through the program's interface for dynamics, which can warn of a trajectory's energy whenever the search jumps to an unrelated structure. A real change of electronic state at a given structure shows against its single point, and is then listed as a doubt."}, "known_errors": ["This sort of step missed our check against measurements. Against 3 measured activation energies of hydrides' and HCl's sticking on Si(001) and Ge(001), with zero-point terms added and the lowest of our mechanisms for each, r²SCAN+rVV10 was off by 0.33 eV on average (98% of their mean size), and too low in each. On the same structures the error was 0.26 eV (77%) in HSE06-D3(BJ), 0.21 eV (62%) in rev-vdW-DF2, 0.19 eV (57%) in RPBE. An apparent activation energy of sticking is only a rough measure of the saddle's energy from the gas.", "In 94 random steps of this kind, a second search with two to four times the tries found a path more than 0.1 eV lower, or one with no barrier, in 6, where barriers averaged 1.0 eV. Six slower ones hadn't ended, and neither search can find a mechanism that wasn't among its routes.", "On our structures, mostly of non-metals, VASP's single points repeated 133 of r²SCAN+rVV10's barriers to 0.008 eV on average (1% of their mean size), and 159 reaction energies to 0.012 eV (1%). A finer k-mesh moved such values by under 0.01 eV on average (under 1%), and by 0.17 eV at most.", "Energies are electronic ones, extrapolated to no smearing, with no zero-point, thermal or entropy terms and no spin–orbit coupling. They hold for this slab and coverage, and the slab's size wasn't varied for this case."], "doubts": ["Some of these results are doubtful; see the notes after them."], "reacting_bonds": {"site_and_mechanism": "Si₂Cl₅ goes to a surface Ge atom and Cl to the other", "bonds_to_form": ["Si160–Ge12", "Cl161–Ge11"], "bonds_to_break": ["Si160–Cl161"]}, "outcome": "One saddle was found on the path.", "values": [{"quantity": "barrier", "definition": "The energy of the saddle less that of the adsorbed complex. The path itself starts 0.13 eV above the latter, and no barrier between those two was calculated.", "eV": {"r²SCAN+rVV10": 0.27, "HSE06-D3(BJ)": 0.26, "rev-vdW-DF2": 0.29, "RPBE": 0.39, "ωB97M-V on a cluster": 0.31}, "agreement": "The slab's 3 methods with dispersion span 0.03 eV, or 11% of r²SCAN+rVV10's value.", "zero_point_term_to_add_eV": {"r²SCAN+rVV10": -0.01}}, {"quantity": "saddle's energy from the gas", "definition": "The energy of the saddle less that of the reactants apart. It's negative where the saddle lies below the gas's level.", "eV": {"r²SCAN+rVV10": -0.26, "HSE06-D3(BJ)": -0.51, "rev-vdW-DF2": -0.18, "RPBE": 0.84, "ωB97M-V on a cluster": -0.41}, "agreement": "The slab's 3 methods with dispersion agree on the sign, and span 0.33 eV, or 127% of r²SCAN+rVV10's value. RPBE, without dispersion, has the opposite sign to r²SCAN+rVV10.", "zero_point_term_to_add_eV": {"r²SCAN+rVV10": 0.0}}, {"quantity": "reverse barrier", "definition": "The energy of the saddle less that of the path's end.", "eV": {"r²SCAN+rVV10": 1.61, "HSE06-D3(BJ)": 1.68, "rev-vdW-DF2": 1.34, "RPBE": 1.23, "ωB97M-V on a cluster": 1.67}, "agreement": "The slab's 3 methods with dispersion span 0.34 eV, or 21% of r²SCAN+rVV10's value.", "zero_point_term_to_add_eV": {"r²SCAN+rVV10": -0.02}}, {"quantity": "largest rise", "definition": "Each method's own largest rise from one state to a later one, between the reactants and the products, among the states that it calculated. In r²SCAN+rVV10 it's from the adsorbed complex to the saddle.", "eV": {"r²SCAN+rVV10": 0.27, "HSE06-D3(BJ)": 0.26, "rev-vdW-DF2": 0.29, "RPBE": 0.84, "ωB97M-V on a cluster": 0.31}, "agreement": "The slab's 3 methods with dispersion span 0.03 eV, or 11% of r²SCAN+rVV10's value.", "zero_point_term_to_add_eV": {"r²SCAN+rVV10": -0.01}}, {"quantity": "adsorption energy", "definition": "The energy of the adsorbed complex less that of the reactants apart. It's negative where the gas binds, before it reacts. Only places near the reacting sites were searched.", "eV": {"r²SCAN+rVV10": -0.52, "HSE06-D3(BJ)": -0.77, "rev-vdW-DF2": -0.48, "RPBE": 0.45, "ωB97M-V on a cluster": -0.72}, "agreement": "The slab's 3 methods with dispersion agree on the sign, and span 0.29 eV, or 56% of r²SCAN+rVV10's value. RPBE, without dispersion, has the opposite sign to r²SCAN+rVV10.", "zero_point_term_to_add_eV": {"r²SCAN+rVV10": 0.01}}, {"quantity": "reaction energy", "definition": "The energy of the path's end less that of the reactants apart. It's negative where the step releases energy. The product is the minimum in which this path ends, and may not be the lowest.", "eV": {"r²SCAN+rVV10": -1.87, "HSE06-D3(BJ)": -2.19, "rev-vdW-DF2": -1.53, "RPBE": -0.39, "ωB97M-V on a cluster": -2.08}, "agreement": "The slab's 3 methods with dispersion agree on the sign, and span 0.66 eV, or 35% of r²SCAN+rVV10's value. RPBE, without dispersion, has the same sign as r²SCAN+rVV10.", "zero_point_term_to_add_eV": {"r²SCAN+rVV10": 0.02}}], "rate_constants": {"about": "log₁₀ of rates in s⁻¹ over one saddle at one site, by harmonic transition-state theory. Each takes its method's energies, and r²SCAN+rVV10's quantum vibrations of the atoms that the zero-point terms cover, with those under 50 cm⁻¹ raised to that. The spread is that of the methods with dispersion. It isn't the whole error, since tunnelling, other paths, anharmonic motion and the other atoms' entropy are left out. None is given where a barrier is too low for the theory, or from a molecule that the method binds by under 3kT. They haven't been checked against measurements, and aren't rates of growth or etching.", "tables": [{"of": "From the gas over the saddle. It's for a free site and an ideal gas at 1 Torr, and holds while adsorbed molecules mostly desorb again. None is given where they would mostly fill the site.", "rates": [{"celsius": 300, "log10_per_second": {"r²SCAN+rVV10": 1.6, "HSE06-D3(BJ)": 3.7, "rev-vdW-DF2": 0.9, "RPBE": -8.1, "ωB97M-V on a cluster": 2.8}, "spread_in_decades": 2.8}, {"celsius": 400, "log10_per_second": {"r²SCAN+rVV10": 1.3, "HSE06-D3(BJ)": 3.2, "rev-vdW-DF2": 0.8, "RPBE": -6.9, "ωB97M-V on a cluster": 2.4}, "spread_in_decades": 2.4}, {"celsius": 500, "log10_per_second": {"r²SCAN+rVV10": 1.2, "HSE06-D3(BJ)": 2.8, "rev-vdW-DF2": 0.7, "RPBE": -5.9, "ωB97M-V on a cluster": 2.2}, "spread_in_decades": 2.1}]}, {"of": "From the adsorbed complex over the saddle. The molecule can desorb instead, so this doesn't rank gases by how readily they react.", "rates": [{"celsius": 300, "log10_per_second": {"r²SCAN+rVV10": 9.5, "HSE06-D3(BJ)": 9.6, "rev-vdW-DF2": 9.3, "RPBE": null, "ωB97M-V on a cluster": 9.1}, "spread_in_decades": 0.5}, {"celsius": 400, "log10_per_second": {"r²SCAN+rVV10": 9.9, "HSE06-D3(BJ)": 9.9, "rev-vdW-DF2": 9.7, "RPBE": null, "ωB97M-V on a cluster": 9.5}, "spread_in_decades": 0.4}, {"celsius": 500, "log10_per_second": {"r²SCAN+rVV10": 10.1, "HSE06-D3(BJ)": 10.2, "rev-vdW-DF2": 9.9, "RPBE": null, "ωB97M-V on a cluster": 9.8}, "spread_in_decades": 0.4}]}, {"of": "Backwards from the path's end over the saddle.", "rates": [{"celsius": 300, "log10_per_second": {"r²SCAN+rVV10": -1.5, "HSE06-D3(BJ)": -2.1, "rev-vdW-DF2": 0.9, "RPBE": 1.8, "ωB97M-V on a cluster": -2.0}, "spread_in_decades": 3.0}, {"celsius": 400, "log10_per_second": {"r²SCAN+rVV10": 0.6, "HSE06-D3(BJ)": 0.1, "rev-vdW-DF2": 2.6, "RPBE": 3.4, "ωB97M-V on a cluster": 0.2}, "spread_in_decades": 2.5}, {"celsius": 500, "log10_per_second": {"r²SCAN+rVV10": 2.2, "HSE06-D3(BJ)": 1.7, "rev-vdW-DF2": 3.9, "RPBE": 4.6, "ωB97M-V on a cluster": 1.8}, "spread_in_decades": 2.2}]}]}, "notes": ["The first path began above the adsorbed complex, and had its top at -0.10 eV from the reactants apart in r²SCAN+rVV10. So the potential also drove the step's bonds from that complex, and DFT tried the lowest of those paths. This record gives the second path. The first's last energy is -1.92 eV."], "states": {"about": "All of these are r²SCAN+rVV10's, unless a key names another method. An atom's number is its place in the cell, and a bonded neighbour is any atom within about 1.3 times the sum of the covalent radii, which at a saddle can be a mere contact. Energies count from the surface before the step, with any arriving gas far away. An imaginary wavenumber is from DFT's curvature along a direction that the optimiser's model gave, so its size is a lower limit. Bader's charges are left out where their basins were doubtful, and on a slab with covalent bonds between like atoms, where their signs can mislead. Löwdin's are on another scale, and are too positive by the electrons that their orbitals miss, as their mean shows. A slab's gap and edges are those of the whole thin slab at its k-points, surface states and underside included, so they aren't the material's own. Those points omit Γ, so they can overstate even the slab's gap, and serve only to compare states. Where a molecule has no bound empty level, its LUMO is a state of its box. The dipole is the whole cell's, and is positive where its positive end is on top.", "in_order": [{"state": "the surface before the step", "is": "a minimum", "bonded_neighbours_Å": {"Ge11": "Ge23 2.44, Ge27 2.44, Ge12 2.50", "Ge12": "Ge11 2.50, Ge28 2.52, Ge24 2.52"}, "loewdin_charges_e": {"Ge11": 0.21, "Ge12": -0.1, "mean of all atoms": 0.03}, "gap_eV": {"r²SCAN+rVV10": 1.12, "HSE06-D3(BJ)": 1.5}, "band_edges_from_the_vacuum_eV": {"r²SCAN+rVV10": {"highest_filled": -5.08, "lowest_empty": -3.97}, "HSE06-D3(BJ)": {"highest_filled": -5.24, "lowest_empty": -3.74}}, "dipole_e_Å": 0.15}, {"state": "the arriving gas", "is": "a molecule of Si₂Cl₆", "lengths_Å": {"Si160–Cl161": 2.03}, "bonded_neighbours_Å": {"Si160": "Cl161 2.03, Cl162 2.03, Cl163 2.03, Si159 2.33", "Cl161": "Si160 2.03"}, "loewdin_charges_e": {"Si160": 0.91, "Cl161": -0.2, "mean of all atoms": 0.08}, "homo_lumo_gap_eV": {"r²SCAN+rVV10": 6.07, "HSE06-D3(BJ)": 6.81}}, {"state": "the adsorbed complex", "is": "a minimum off the path, the lowest that was found with the gas whole, which may lie at another site", "energy_eV": -0.52, "lengths_Å": {"Si160–Cl161": 2.04, "Cl161–Ge11": 3.51, "Cl164–Ge23": 3.79}, "bonded_neighbours_Å": {"Ge11": "Ge23 2.44, Ge27 2.44, Ge12 2.51", "Ge23": "Ge11 2.44, Ge7 2.45, Ge38 2.49, Ge39 2.49", "Si160": "Cl163 2.03, Cl162 2.03, Cl161 2.04, Si159 2.33", "Cl161": "Si160 2.04", "Cl164": "Si159 2.04"}, "loewdin_charges_e": {"Ge11": 0.21, "Ge23": -0.02, "Si160": 0.89, "Cl161": -0.18, "Cl164": -0.19, "mean of all atoms": 0.03}, "gap_eV": {"r²SCAN+rVV10": 1.15, "HSE06-D3(BJ)": 1.54}, "dipole_e_Å": 0.29}, {"state": "the path's start", "is": "a minimum", "energy_eV": -0.39, "lengths_Å": {"Si160–Ge12": 4.42, "Cl161–Ge11": 4.33, "Si160–Cl161": 2.04}}, {"state": "the saddle", "is": "a saddle", "energy_eV": -0.26, "lengths_Å": {"Si160–Ge12": 3.12, "Cl161–Ge11": 2.79, "Si160–Cl161": 2.11}, "angles_deg": {"Cl161–Si160–Ge12": 80, "Si160–Cl161–Ge11": 105}, "imaginary_wavenumber_per_cm": 50, "bonded_neighbours_Å": {"Ge11": "Ge27 2.44, Ge23 2.44, Ge12 2.50", "Ge12": "Ge28 2.50, Ge11 2.50, Ge24 2.51", "Si160": "Cl163 2.04, Cl162 2.08, Cl161 2.11, Si159 2.36", "Cl161": "Si160 2.11"}, "loewdin_charges_e": {"Ge11": 0.22, "Ge12": -0.15, "Si160": 0.82, "Cl161": -0.14, "mean of all atoms": 0.03}, "gap_eV": {"r²SCAN+rVV10": 1.46, "HSE06-D3(BJ)": 1.86}, "dipole_e_Å": -0.1}, {"state": "the path's end", "is": "a minimum", "energy_eV": -1.87, "lengths_Å": {"Si160–Ge12": 2.38, "Cl161–Ge11": 2.2, "Si160–Cl161": 3.83}, "bonded_neighbours_Å": {"Ge11": "Cl161 2.20, Ge27 2.43, Ge23 2.44, Ge12 2.53", "Ge12": "Si160 2.38, Ge28 2.47, Ge24 2.47, Ge11 2.53", "Si160": "Cl162 2.06, Cl163 2.06, Si159 2.32, Ge12 2.38", "Cl161": "Ge11 2.20"}, "loewdin_charges_e": {"Ge11": 0.3, "Ge12": -0.07, "Si160": 0.65, "Cl161": -0.27, "mean of all atoms": 0.03}, "gap_eV": {"r²SCAN+rVV10": 1.78, "HSE06-D3(BJ)": 2.17}, "dipole_e_Å": -0.18}]}, "structures": {"about": "Positions in Å of the reacting groups and the atoms that hold them, with the vacuum along +z. The slab is periodic in its plane, so two bonded atoms may be printed a cell apart. The minima and saddles are r²SCAN+rVV10's.", "the path's start": "Ge11 9.09 8.00 14.96; Ge12 11.47 7.98 15.73; Ge23 8.10 5.96 14.07; Ge24 11.89 6.09 14.12; Ge27 8.09 10.04 14.08; Ge28 11.88 9.90 14.15; Si159 13.42 10.52 19.36; Si160 11.37 9.53 19.87; Cl161 9.91 10.18 18.61; Cl162 10.88 10.05 21.77; Cl163 11.55 7.51 19.74; Cl164 14.05 9.96 17.51; Cl165 14.78 9.91 20.75; Cl166 13.24 12.55 19.44", "the saddle": "Ge11 9.00 8.01 14.99; Ge12 11.41 8.02 15.66; Ge23 8.08 5.94 14.10; Ge24 11.91 6.08 14.16; Ge27 8.09 10.06 14.03; Ge28 11.90 9.93 14.12; Si159 12.32 9.32 19.03; Si160 10.43 7.98 18.62; Cl161 8.68 8.70 17.67; Cl162 9.71 8.08 20.57; Cl163 10.66 5.97 18.33; Cl164 13.71 9.63 17.57; Cl165 13.31 8.41 20.57; Cl166 11.61 11.13 19.62", "the path's end": "Ge11 8.64 8.00 15.20; Ge12 11.17 8.00 15.37; Ge23 8.09 5.94 14.02; Ge24 11.87 5.99 14.12; Ge27 8.09 10.06 14.02; Ge28 11.87 10.01 14.12; Si159 13.50 7.94 18.63; Si160 11.37 7.99 17.73; Cl161 7.59 8.02 17.12; Cl162 10.48 9.69 18.49; Cl163 10.45 6.30 18.46; Cl164 14.48 9.64 18.04; Cl165 14.43 6.27 17.88; Cl166 13.53 7.84 20.66"}, "notes_on_the_results": {"doubts": ["One of the potential's lowest adsorbed complexes reacted as DFT relaxed it, by this step or another, so there may be a way with no barrier, or a deeper well before the saddle."]}, "run_times": ["relaxations with the learned potential PET-MAD and D3(BJ) (158 atoms): 27 s on 8 vCPUs (Intel Xeon).", "search for the step's paths with the learned potential PET-MAD and D3(BJ) (166 atoms): 4,106 s on 16 vCPUs (AMD EPYC).", "r²SCAN+rVV10 relaxation in our DFT code, with the learned potential PET-MAD choosing the steps, 4 runs (158 to 166 atoms): 123 to 1,044 s each on 16 vCPUs (AMD EPYC, Intel Xeon).", "r²SCAN+rVV10 single point in our DFT code, with a search for lower electronic states, 11 runs (158 to 166 atoms): 298 to 912 s each on 16 vCPUs (AMD EPYC, AMD EPYC 9755, Intel Xeon).", "r²SCAN+rVV10 relaxation of a molecule in our DFT code, with the learned potential PET-MAD choosing the steps (8 atoms): 15 s on 8 vCPUs (AMD EPYC).", "r²SCAN+rVV10 single point of a molecule in our DFT code, with a search for lower electronic states (8 atoms): 18 s on 8 vCPUs (AMD EPYC).", "r²SCAN+rVV10 search for saddles and their ends in our DFT code, with the learned potential PET-MAD choosing the steps, 2 runs (166 atoms): 3,505 to 12,966 s each on 16 vCPUs (AMD EPYC 9755, Intel Xeon).", "rev-vdW-DF2 single point of a molecule in our DFT code, with a search for lower electronic states (8 atoms): 18 s on 8 vCPUs (AMD EPYC).", "RPBE single point of a molecule in our DFT code, with a search for lower electronic states (8 atoms): 8 s on 8 vCPUs (AMD EPYC).", "HSE06-D3(BJ) single point of a molecule in our DFT code, with a search for lower electronic states (8 atoms): 22 s on 8 vCPUs (AMD EPYC).", "rev-vdW-DF2 single point in our DFT code, with a search for lower electronic states (158 atoms): 218 s on 16 vCPUs (AMD EPYC).", "RPBE single point in our DFT code, with a search for lower electronic states (158 atoms): 180 s on 16 vCPUs (AMD EPYC).", "HSE06-D3(BJ) single point in our DFT code, with a search for lower electronic states (158 atoms): 42 s on one H100.", "rev-vdW-DF2 single points on 3 structures in our DFT code, with a search for lower electronic states, 2 runs (166 atoms): 1,255 to 1,826 s each on 16 vCPUs (AMD EPYC 9755, Intel Xeon Platinum 8488C).", "RPBE single points on 3 structures in our DFT code, with a search for lower electronic states, 2 runs (166 atoms): 813 to 1,285 s each on 16 vCPUs (AMD EPYC 9755, Intel Xeon).", "HSE06-D3(BJ) single points on 3 structures in our DFT code, with a search for lower electronic states, 2 runs (166 atoms): 149 to 160 s each on one H100.", "r²SCAN+rVV10 force constants by finite differences in our DFT code, 6 runs (158 to 166 atoms): 1,082 to 7,375 s each on 16 vCPUs (AMD EPYC, AMD EPYC 9755, Intel Xeon, Intel Xeon Platinum 8375C).", "r²SCAN+rVV10 force constants by finite differences in our DFT code (8 atoms): 120 s on 8 vCPUs (AMD EPYC).", "search for paths from the adsorbed complex with the learned potential PET-MAD and D3(BJ) (166 atoms): 3,372 s on 8 vCPUs (AMD EPYC 9755).", "r²SCAN+rVV10 search for a saddle in our DFT code, with the learned potential PET-MAD choosing the steps, 2 runs (166 atoms): 678 to 795 s each on 16 vCPUs (AMD EPYC 9755).", "single points of a molecule or a capped cluster in HSE06-D3(BJ), ωB97M-V, r²SCAN+rVV10, in a triple-zeta basis, in our DFT code, 2 runs (8 to 21 atoms): 12 to 40 s each on 8 vCPUs (AMD EPYC, AMD EPYC 9755).", "single points of a molecule or a capped cluster in HSE06-D3(BJ), ωB97M-V, r²SCAN+rVV10, in a triple-zeta basis, in our DFT code, 3 runs (29 atoms): 64 to 73 s each on 16 vCPUs (AMD EPYC 9755, Intel Xeon)."]}